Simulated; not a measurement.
{"property": "adsorption energy beyond DFT", "adsorbate": "PH3", "adsorbate_name": "phosphine", "adsorbate_formula": "H3P", "surface": "bare Cu(111)", "series": ["Adsorption of the hydrides of Si, P, S and Cl on bare Cu(111), changing the element", "Adsorption of the hydrides of group 15 on bare Cu(111), changing the element", "Adsorption of compounds of P on bare Cu(111), changing the ligands", "Adsorption of the compounds MH3 on bare Cu(111), changing the central atom M", "Adsorption of PH3 on the close-packed faces of bare metals, changing the metal", "Adsorption of PH3 on bare Cu, changing the face", "Adsorption of PH3 on the metals, nitrides and oxides that meet in selective deposition, changing the surface"], "definition": "The energy of the slab with one adsorbate, less those of the relaxed clean slab and the free adsorbate, so that a negative one means binding. It has no zero-point, thermal or spin–orbit term.", "slab": "The slab was cut from the bulk crystal, with 4 atomic layers. The lowest 2 are held at the bulk's places. Its cell has 64 Cu, and one adsorbate on one side, which is 1.14 per nm².", "structures": "A value beyond DFT is from single points on r²SCAN+rVV10's lattice and structures, and not at its own minimum. The structure with the adsorbate is the lowest found in which it stays whole, from poses that learned potentials proposed. Its P is bonded to 1 Cu of the surface.", "methods": {"RPA": "Exact exchange and the RPA's correlation on PBEsol's orbitals, with PAW, cutoffs of 570 eV for the orbitals and 200 eV for the response, and the DFT code's own corrections for that cutoff and for the mesh. It takes the whole slab, without spin, in a cell 22 Å high, with a shifted 2×2 mesh, and the free adsorbate in a box. The slab has Fermi–Dirac smearing of 0.1 eV.", "the functionals": "Plane-wave PAW DFT, with a dipole correction and Gaussian smearing of 0.2 eV, extrapolated to none. r²SCAN+rVV10 relaxed the slabs at a cutoff of 570 eV with a shifted 2×2 mesh, and their energies are single points with a shifted 4×4 mesh. rev-vdW-DF2, vdW-DF2 and RPBE each relaxed the lowest structure and its references again, with no search of its own (so a looser form may be lower in it) and with the slab scaled to its own lattice, at 510 eV (570 for vdW-DF2). The free adsorbate is in a box, at Γ with 0.01 eV of smearing. The DFT code's cutoffs are the middle of a smooth edge, and its single points have its search for lower electronic states. The slab's runs have no spin."}, "known_errors": {"beyond DFT": "This sort of face and adsorbate is unchecked against measurements. Against 16 measured energies of NH₃ and small organic molecules on Cu, Ag, Au and Pt, RPA erred by 0.12 eV (18%) on average, and missed our marks for changes between like cases; r²SCAN+rVV10 erred by 0.22 eV (31%) in the same cases. In tests of convergence alone, a finer mesh or a higher response cutoff moved the RPA by 0.01 eV (1%) on average.", "the functionals": "Against 16 measured energies of NH₃ and small organic molecules on Cu, Ag, Au and Pt, r²SCAN+rVV10 failed our check. It missed them by 0.22 eV on average (31% of their mean), always binding too strongly, and changes between like cases by 0.22 eV (42%). The other methods' errors in the energies were 11% in rev-vdW-DF2, 34% in vdW-DF2 and 55% in RPBE (4 cases). None of those adsorbates had P. Against the RPA on its own structures, on Cu, Ru, Mo and TiN, r²SCAN+rVV10 bound molecules more strongly by 0.42 eV on average (44%, in 38 cases), and atoms and radicals by 0.45 eV (12%, in 17). rev-vdW-DF2 did so by 21% and 13%. In 70 random cases, two searches that were at least as thorough as this one differed by over 0.05 eV in five (by up to 1.2 eV, or about 50%), and in a sixth only one of them found a minimum with the molecule whole. So a lower structure is missed in a few per cent or more. In 25 cases, 1.3 to 2 times the area moved the energy by 0.02 eV on average (1%), and 0.19 at most. On ten metallic faces two more held layers moved CO's and O's energies by 0.06 eV on average (2%), and by 0.13 at most."}, "adsorption_energy_eV": {"RPA": -0.64, "r²SCAN+rVV10": -0.97, "rev-vdW-DF2": -0.79, "vdW-DF2": -0.42, "RPBE": -0.31}, "agreement": "All the methods agree on the sign.", "structure": {"about": "In Å, from the slab's nearest atom, with z along the outward normal.", "cell_ang": [[10.07, 0.0, 0.0], [-5.035, 8.721, 0.0], [0.0, 0.0, 23.0]], "adsorbate": ["P 0.01 -0.01 2.22", "H -1.05 -0.62 2.92", "H 1.07 -0.64 2.91", "H 0.02 1.21 2.92"], "nearest_atoms_of_the_slab": ["Cu 0.00 0.00 0.00", "Cu 1.27 -2.20 -0.12", "Cu 2.54 0.00 -0.12", "Cu -1.27 -2.20 -0.12", "Cu 1.27 2.20 -0.12", "Cu -2.54 0.00 -0.12", "Cu -1.27 2.20 -0.12", "Cu 3.78 -2.18 -0.10", "Cu -3.78 -2.18 -0.10", "Cu 0.00 4.37 -0.10"]}, "run_times": ["the RPA on PBEsol's orbitals, in the DFT code, 2 runs (64 to 68 atoms): 107 to 108 s each on one H200.", "the RPA on PBEsol's orbitals, in the DFT code (4 atoms): 15 s on one H100."]}